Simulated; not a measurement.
{"formula": "Zr5InPb3", "space_group": "P6_3/mcm", "property": "Raman spectrum", "method": {"name": "harmonic modes at Γ, from force constants by perturbation theory in r²SCAN", "program": "The DFT code, with our own scripts for the modes and their symmetries", "known_error": "In our tests on 8 metals, half of 23 measured Raman lines were met within 2.1%, but three were 13 to 15% off."}, "notes": ["The lines' areas aren't calculated.", "The k-points can move a metal's low modes far: in our tests a denser mesh raised one by half in one metal, and made a large imaginary one real in another.", "The vibrations are calculated without spin–orbit coupling, which can shift them with such heavy atoms."], "caution": "Some of these results are doubtful; see the notes after them.", "structure": {"cell": {"a": 8.907, "c": 6.01}, "sites": [["Zr", "4d", "1/3", "2/3", 0], ["Zr", "6g", 0.2789, 0, 0.25], ["In", "2b", 0, 0, 0], ["Pb", "6g", 0.6168, 0, 0.25]], "relaxed_in": "r²SCAN", "starting_structure": "a calculated one from the Materials Project"}, "values": {"lines_allowed_by_symmetry": 10, "strongest_line_cm-1": null, "strongest_line_percent_of_area": null, "strongest_line_efficiency_1e-9_per_cm_per_sr": null, "total_efficiency_1e-9_per_cm_per_sr": null, "lines": [{"frequency_cm-1": 68, "symmetry": "E1g", "kinetic_energy_and_motion": "Pb 79%, Zr 21%"}, {"frequency_cm-1": 72, "symmetry": "E2g", "kinetic_energy_and_motion": "Pb 66%, Zr 34%"}, {"frequency_cm-1": 94, "symmetry": "E2g", "kinetic_energy_and_motion": "Pb 83%, Zr 17%"}, {"frequency_cm-1": 98, "symmetry": "A1g", "kinetic_energy_and_motion": "Pb 90%"}, {"frequency_cm-1": 142, "symmetry": "E2g", "kinetic_energy_and_motion": "Zr 80%, Pb 20%"}, {"frequency_cm-1": 149, "symmetry": "E1g", "kinetic_energy_and_motion": "Zr 99%"}, {"frequency_cm-1": 151, "symmetry": "E2g", "kinetic_energy_and_motion": "Zr 79%, Pb 21%"}, {"frequency_cm-1": 166, "symmetry": "E1g", "kinetic_energy_and_motion": "Zr 79%, Pb 21%"}, {"frequency_cm-1": 185, "symmetry": "E2g", "kinetic_energy_and_motion": "Zr 90%"}, {"frequency_cm-1": 196, "symmetry": "A1g", "kinetic_energy_and_motion": "Zr 90%"}], "optical_modes_by_where_symmetry_allows_them": {"Raman": "2A1g + 3E1g + 5E2g", "infrared": "3A2u + 5E1u", "neither Raman nor infrared": "3A2g + B1g + 4B1u + 2B2g + 2B2u + 4E2u"}}, "ground_state": {"method": "r²SCAN", "program": "dft", "energy_above_hull_meV_per_atom": 0, "magnetic_order": "none"}, "notes_on_the_results": {"notes": ["In r²SCAN the crystal has no gap, so any laser would be in resonance.", "A separate calculation of its harmonic spectrum, by frozen waves, found no imaginary mode at its own wavevectors."]}, "run_times": {"this_property": ["r²SCAN DFPT Γ-point phonons with their ground state (18 atoms, 288 k-points): 23 min on 16 vCPUs (AMD EPYC)."]}}